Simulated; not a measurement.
{"formula": "SrCo(AsO4)(OH)", "space_group": "P2_12_12_1", "property": "orbital make-up of the electronic states", "method": {"name": "r²SCAN+U (U = 2.3 eV on Co), with Löwdin's projections of the states", "program": "our DFT code", "known_error": "In our tests on eleven compounds of Cr to Ni, VASP's U, which acts on other orbitals than our DFT code's, gave the d states 1 to 9 points more of the valence edge, in one made the lowest empty state another band's, and moved the d states' centre up by up to 0.4 eV and the anion's p down by up to 0.6 in the five where those were compared, while another choice of orbitals often changes a share by 10 to 60% of itself."}, "notes": ["Our DFT code projects the states on free atoms' orbitals, made orthogonal by Löwdin's method, and our own script averages over energy, so counts and shares are approximate.", "A shell's centre is the mean energy of the middle 80% of its filled states, over all its element's atoms, and its marks are the means around their 10% and 90% points. Its count includes its share of the bonds, so a formally empty shell has one too.", "What a shell has below the lowest energy that is counted, as in the 2s bands of N, O and F, is left out, so its count can be short.", "Energies are from the valence-band top, and states are counted down to −12 eV, or −17 for As 4s. A shell may have gaps between its marks, so its centre is a mean and needn't be a level. Weight in a distant band can pull a mark far out, and the centre too.", "The U lowers the filled states of the shell that it acts on and raises the empty ones, so these figures depend on its size.", "The shares of the highest filled and the lowest empty state are means over any states that are degenerate with them. Those within 0.3 eV can differ, since a flatter band nearby can outweigh that state.", "The empty d shell of Sr is projected on for the shares, and not for the counts.", "The d shell of Sr is wide enough to take in part of the neighbours' states, so its weight in the filled states can be too high.", "The remaining notes are on the crystal's structure and ground state.", "In our tests on oxides, the gap in r²SCAN with a U missed measured ones by 0.5 eV on average, and was about as often too wide as too narrow.", "r²SCAN+U can choose the wrong magnetic order, or give one to a crystal that really has none."], "caution": "Some of these results are doubtful; see the notes after them.", "structure": {"cell": {"a": 6.054, "b": 7.617, "c": 9.223}, "sites": [["Sr", "4a", 0.0264, 0.1358, 0.1675], ["Co", "4a", 0.2434, 0.2582, 0.5062], ["H", "4a", 0.0102, 0.9946, 0.4889], ["As", "4a", 0.0131, 0.6168, 0.6867], ["O", "4a", 0.0033, 0.104, 0.4344], ["O", "4a", 0.0088, 0.9408, 0.9284], ["O", "4a", 0.0673, 0.7876, 0.5751], ["O", "4a", 0.2293, 0.1414, 0.7224], ["O", "4a", 0.2377, 0.6053, 0.797]], "relaxed_in": "r²SCAN+U (U = 2.3 eV on Co)", "starting_structure": "a calculated one from the Materials Project"}, "values": {"filled_shells": {"Co 3d": {"electrons_per_atom": 7.2, "centre_eV": -2.38, "lower_mark_eV": -5.2, "upper_mark_eV": -0.3}, "H 1s": {"electrons_per_atom": 0.3, "centre_eV": -6.71, "lower_mark_eV": -7.6, "upper_mark_eV": -4.1}, "As 4s": {"electrons_per_atom": 0.5, "centre_eV": -9.18, "lower_mark_eV": -9.4, "upper_mark_eV": -8.1}, "As 4p": {"electrons_per_atom": 1.2, "centre_eV": -5.46, "lower_mark_eV": -6.3, "upper_mark_eV": -3.6}, "O 2p": {"electrons_per_atom": 5.1, "centre_eV": -3.31, "lower_mark_eV": -6.5, "upper_mark_eV": -1.4}}, "shares_within_0.3_eV_of_the_valence_band_top_percent": {"Co 3d": 62, "O 2p": 35, "the rest": 3}, "shares_within_0.3_eV_of_the_conduction_band_bottom_percent": {"Co 3d": 19, "O 2p": 15, "As 4s": 14, "H 1s": 1, "Sr 4d": 1, "As 4p": 1, "the rest": 49}, "shares_of_the_highest_filled_state_percent": {"Co 3d": 54, "O 2p": 42, "Sr 4d": 1, "the rest": 3}, "shares_of_the_lowest_empty_state_percent": {"As 4s": 15, "O 2p": 14, "Co 3d": 7, "H 1s": 2, "Sr 4d": 1, "As 4p": 1, "the rest": 60}}, "ground_state": {"method": "r²SCAN+U", "program": "our DFT code", "energy_above_hull_meV_per_atom": 0, "magnetic_order": "antiferromagnetic"}, "notes_on_the_results": {"notes": ["The rest of the states lies in shells that aren't named, such as most elements' outer s, or in no orbital, as between the atoms. At the conduction-band bottom it is so large that the named shells are a poor description. Most metals' empty p shells aren't projected on, so their neighbours' counts and shares take in part of that weight.", "The remaining notes are on the crystal's structure and ground state.", "The electrons with a U may settle in several states, and this is the lowest that a search found in this cell."]}, "run_times": {"this_property": ["Our DFT code, r²SCAN+U single point with density of states, 2 runs (36 atoms, 48 k-points, 432-point k-mesh for the density of states, spin-polarised): 12 to 16 min each on 16 vCPUs (AMD EPYC).", "Of these, the runs added for the analysis of the shells (methods run: r²SCAN+U) used 3.3 vCPU-hours.", "Of these, the runs added for the analysis of the band edges (methods run: r²SCAN+U) used 4.2 vCPU-hours.", "A calculation may also rest on runs that weren't added for it."]}}